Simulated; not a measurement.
{"material": "amorphous Al₅₀Li₂₅Si₁₃P₁₂ oxide", "family": "silicate glasses and oxynitrides", "design": {"base": "Al", "second": "Si", "second_percent": 13, "third": "Li", "third_percent": 25, "fourth": "P", "fourth_percent": 12, "nitrogen": 0}, "nominal_atomic_percent": {"Al": 20.53, "Li": 10.27, "O": 58.93, "P": 4.93, "Si": 5.34}, "method": "One cell of this glass, which learned potentials quenched from the melt and DFT then relaxed. One cell's values scatter about the glass's. Springs kept the hot anions from pairing. So fast a quench leaves more disorder than a real glass has, and the composition may really crystallise or unmix. VASP then calculated the cells in r²SCAN+rVV10 at one k-point, without spin. A cell counts as relaxed if no force is over 0.15 eV/Å. A learned potential proposes how the ions follow a strain or a field, and directions in which it slides are pinned. That can leave one cell's modulus a fifth too high. The moduli are Voigt's averages, an upper bound. Neighbours are counted within 1.32 times the cation's usual distance to its three nearest anions, and their means are over the cations. The mean bond length averages each kind of bond's median. The formation energy is from the elements' crystals and molecules, whose runs had their own cutoff and k-meshes, with no correction. The electrons' responses are plain r²SCAN's. The spectrum is of independent electrons on a finer mesh, with the empty bands raised by HSE06's shift. Tauc's line is fitted where α is 30,000 to 200,000 per cm, and no gap is given where it ends well below the cells' lowest transitions. The index is at 633 nm, from ε∞ in a finite field, with that spectrum's dispersion.", "check_against_measurements": {"summary": "Against measurements on dense films and bulk glasses of oxides and oxynitrides, this method's mean error, and its root-mean-square error in a change, were: density 1% low and 5% (45 cases); Young's modulus 18% low and 21% (29 cases); index 1% high and 3% (34 cases); dielectric constant κ 3% low and 37% (76 cases); Tauc gap 13% low and 23% (31 cases, and 1 with no value). Over amorphous materials of all sorts, they were 1% high and 2% for 50 bond lengths, and 1% high and 13% for 53 coordination numbers. No formation energy or thermal conductivity was compared.", "properties": {"density": {"bar": "met", "least_change_taken_as_resolved": "12%"}, "Young's modulus": {"bar": "missed, with an error in a change of 21% (23% among films), against a bar of 11% and 64% for predicting no change", "least_change_taken_as_resolved": "26%"}, "refractive index": {"bar": "missed, with an error in a change of 4.1% among films, against a bar of 3.5% and 19% for predicting no change", "least_change_taken_as_resolved": "7%"}, "dielectric constant κ": {"bar": "missed, with an error in a change of 37% (45% among films), against a bar of 15% and 90% for predicting no change", "least_change_taken_as_resolved": "45%"}, "Tauc gap": {"bar": "missed, with an error in a change of 23%, against a bar of 9% and 39% for predicting no change", "least_change_taken_as_resolved": "26%"}, "mean bond length": {"bar": "missed, with an error in a change of 2.7% among films, against a bar of 2% and 22% for predicting no change", "least_change_taken_as_resolved": "4%"}, "mean coordination number": {"bar": "missed, with an error in a change of 13% (15% among films), against a bar of 10% and 69% for predicting no change", "least_change_taken_as_resolved": "17%"}}}, "atoms_in_the_cell": {"Al": 21, "Li": 10, "O": 59, "P": 5, "Si": 5}, "density_g_per_cm3": 2.868, "youngs_modulus_gpa": 123.506, "mean_coordination": 4.317, "mean_bond_length_angstrom": 1.81, "formation_energy_ev_per_atom": -2.981, "static_dielectric_constant": 7.159, "refractive_index": 1.613, "tauc_gap_ev": 6.262, "bulk_modulus_gpa": 90.848, "shear_modulus_gpa": 48.494, "electronic_dielectric_constant": 2.569, "hse06_gap_between_levels_at_gamma_ev": 6.08, "failures": [], "structure_from_the_learned_potential": {"cubic_cell_side_angstrom": 10.249, "positions_angstrom": {"Al": [[4.007, 6.995, 9.298], [0.469, 7.954, 5.933], [0.755, 2.576, 1.094], [4.944, 9.093, 0.731], [5.667, 4.31, 9.471], [6.313, 9.746, 3.466], [3.743, 1.231, 1.079], [3.385, 9.938, 6.662], [4.279, 2.625, 7.421], [7.8, 8.622, 1.687], [2.529, 4.321, 9.377], [9.869, 0.782, 6.112], [8.055, 8.329, 5.78], [6.425, 1.438, 9.525], [0.328, 5.333, 1.23], [10.19, 8.324, 0.17], [4.169, 1.674, 4.548], [8.773, 3.457, 9.621], [2.65, 8.275, 1.66], [7.617, 4.158, 1.957], [1.513, 1.551, 8.893]], "Li": [[8.774, 3.167, 4.306], [4.498, 6.445, 2.37], [8.004, 5.331, 7.144], [5.242, 7.997, 5.622], [6.572, 4.585, 4.594], [0.58, 9.918, 2.838], [1.184, 3.202, 6.975], [2.429, 5.412, 6.473], [8.917, 0.192, 9.39], [1.925, 5.368, 3.825]], "O": [[0.043, 2.434, 9.643], [3.48, 9.807, 1.58], [0.337, 5.949, 2.88], [1.891, 6.787, 5.385], [7.735, 2.547, 8.298], [5.554, 8.274, 9.333], [9.29, 4.127, 1.075], [1.561, 5.226, 8.195], [3.085, 7.478, 3.144], [5.937, 2.307, 6.585], [9.21, 4.815, 8.508], [7.09, 4.116, 0.178], [7.917, 10.179, 2.643], [1.76, 8.988, 6.873], [4.39, 2.762, 1.727], [4.018, 7.484, 0.777], [3.653, 8.946, 5.19], [2.521, 1.642, 3.847], [1.604, 3.666, 5.176], [0.633, 1.422, 7.326], [7.793, 2.548, 2.733], [4.103, 5.176, 9.66], [1.587, 4.301, 0.588], [8.227, 4.961, 3.518], [7.154, 8.061, 7.348], [2.449, 7.802, 9.144], [5.779, 5.985, 5.633], [6.965, 0.0, 8.552], [6.075, 8.671, 2.001], [7.892, 3.784, 6.025], [0.117, 1.692, 4.625], [3.453, 4.879, 2.784], [2.811, 0.159, 8.491], [3.667, 1.396, 6.236], [4.167, 4.363, 6.794], [8.173, 1.332, 6.135], [8.457, 7.275, 2.441], [6.76, 8.721, 4.754], [2.674, 2.882, 8.344], [4.811, 3.297, 4.175], [5.877, 4.687, 2.433], [1.089, 8.872, 4.365], [7.845, 1.509, 0.352], [5.167, 0.682, 3.632], [2.174, 1.654, 0.418], [6.219, 5.175, 7.984], [0.972, 8.523, 1.513], [0.932, 3.217, 2.824], [9.131, 7.02, 5.027], [9.453, 9.322, 6.102], [0.104, 6.54, 10.094], [10.118, 7.094, 7.453], [5.2, 2.673, 9.007], [4.307, 6.729, 7.5], [0.455, 9.526, 9.209], [8.544, 8.839, 0.187], [5.048, 9.421, 7.201], [9.998, 1.184, 1.777], [5.212, 0.557, 0.236]], "P": [[7.432, 2.519, 6.747], [5.136, 5.563, 6.926], [1.326, 2.57, 4.147], [4.574, 3.888, 2.761], [6.203, 9.011, 8.09]], "Si": [[0.127, 5.934, 8.508], [8.405, 1.323, 1.888], [1.817, 9.101, 8.483], [2.482, 8.06, 4.507], [9.124, 6.318, 3.522]]}}, "structure_relaxed_by_dft": {"cubic_cell_side_angstrom": 10.278, "positions_angstrom": {"Al": [[4.03, 7.017, 9.332], [0.457, 7.98, 5.956], [0.758, 2.559, 1.072], [4.956, 9.125, 0.727], [5.689, 4.32, 9.506], [6.328, 9.773, 3.466], [3.754, 1.237, 1.062], [3.381, 9.982, 6.681], [4.307, 2.637, 7.427], [7.821, 8.639, 1.692], [2.552, 4.322, 9.428], [9.91, 0.778, 6.124], [8.072, 8.352, 5.795], [6.443, 1.448, 9.542], [0.339, 5.329, 1.254], [10.213, 8.334, 0.174], [4.149, 1.651, 4.539], [8.802, 3.467, 9.647], [2.657, 8.314, 1.673], [7.645, 4.162, 1.963], [1.527, 1.581, 8.89]], "Li": [[8.793, 3.163, 4.327], [4.489, 6.465, 2.377], [8.049, 5.341, 7.165], [5.25, 8.037, 5.624], [6.588, 4.608, 4.589], [0.533, 9.934, 2.85], [1.278, 3.253, 6.943], [2.577, 5.823, 6.77], [8.954, 0.192, 9.424], [1.932, 5.317, 3.937]], "O": [[0.042, 2.437, 9.654], [3.489, 9.842, 1.564], [0.338, 5.943, 2.909], [1.887, 6.829, 5.411], [7.752, 2.56, 8.328], [5.565, 8.298, 9.351], [9.317, 4.137, 1.075], [1.579, 5.252, 8.27], [3.093, 7.522, 3.156], [5.966, 2.285, 6.619], [9.24, 4.83, 8.544], [7.11, 4.133, 0.186], [7.924, 10.209, 2.632], [1.752, 9.024, 6.887], [4.381, 2.772, 1.719], [4.021, 7.518, 0.775], [3.644, 8.99, 5.205], [2.505, 1.59, 3.84], [1.581, 3.62, 5.129], [0.665, 1.441, 7.316], [7.832, 2.553, 2.735], [4.125, 5.192, 9.69], [1.59, 4.298, 0.596], [8.246, 4.978, 3.523], [7.152, 8.104, 7.359], [2.481, 7.822, 9.125], [5.818, 6.01, 5.669], [6.958, 0.005, 8.568], [6.091, 8.695, 1.998], [7.89, 3.79, 6.05], [0.1, 1.643, 4.6], [3.468, 4.889, 2.791], [2.8, 0.168, 8.502], [3.683, 1.408, 6.244], [4.213, 4.371, 6.811], [8.223, 1.349, 6.175], [8.491, 7.309, 2.469], [6.785, 8.76, 4.761], [2.703, 2.904, 8.361], [4.789, 3.274, 4.174], [5.896, 4.661, 2.459], [1.07, 8.902, 4.379], [7.856, 1.519, 0.345], [5.178, 0.679, 3.628], [2.187, 1.661, 0.389], [6.247, 5.2, 8.025], [0.977, 8.542, 1.511], [0.928, 3.164, 2.793], [9.156, 7.042, 5.052], [9.468, 9.346, 6.13], [0.107, 6.548, 10.144], [10.163, 7.105, 7.484], [5.222, 2.689, 9.025], [4.308, 6.716, 7.521], [0.446, 9.517, 9.23], [8.565, 8.852, 0.191], [5.036, 9.437, 7.227], [10.017, 1.165, 1.743], [5.225, 0.563, 0.226]], "P": [[7.455, 2.52, 6.777], [5.178, 5.565, 6.952], [1.305, 2.52, 4.118], [4.577, 3.885, 2.768], [6.201, 9.045, 8.106]], "Si": [[0.129, 5.949, 8.554], [8.424, 1.322, 1.879], [1.816, 9.126, 8.5], [2.472, 8.098, 4.517], [9.153, 6.333, 3.543]]}}, "run_times": ["melt and quench on the learned potential PET-MAD-S 1.6 (with VASP's single points, to correct its pressure), 6 runs (100 to 102 atoms): 6,341 to 11,165 s each on 4 vCPUs (AMD EPYC).", "r²SCAN+rVV10 relaxation in VASP, 6 runs (100 to 102 atoms): 157 to 369 s each on 16 vCPUs (AMD EPYC, Intel Xeon).", "r²SCAN response to a field in VASP, 4 runs (100 to 102 atoms): 457 to 1,172 s each on 16 vCPUs (AMD EPYC, Intel Xeon).", "r²SCAN+rVV10 force constants in VASP, 4 runs (100 to 102 atoms): 540 to 631 s each on 16 vCPUs (AMD EPYC, Intel Xeon).", "r²SCAN+rVV10 elastic constants in VASP, with no result: 924 s on 16 vCPUs (Intel Xeon).", "HSE06 levels in VASP, 4 runs (100 to 102 atoms): 95 to 147 s each on 16 vCPUs (AMD EPYC).", "r²SCAN optical spectrum in VASP, 4 runs (100 to 102 atoms): 336 to 627 s each on 16 vCPUs (AMD EPYC, Intel Xeon).", "r²SCAN+rVV10 elastic constants in VASP, 5 runs (100 to 102 atoms): 670 to 1,472 s each on 16 vCPUs (AMD EPYC)."]}